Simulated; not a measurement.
{"formula": "PbBiBS4", "space_group": "P2_1", "property": "electric field gradients and quadrupole couplings", "method": {"name": "r²SCAN+rVV10", "program": "dft", "known_error": "In our tests on 74 crystals, 83 quadrupole couplings of various elements lay typically 10% from the measured ones, and within 25% four times in five, though small ones can be far off."}, "notes": ["The gradients are for atoms at rest. Vzz is the tensor's principal value of largest size. A coupling is the size of eQVzz/h, for the isotope's tabulated quadrupole moment Q (Stone, IAEA, INDC(NDS)-0833, 2021, and for Bi arXiv:2503.19488). A site's number counts its element's sites in the structure's order. The gradients are calculated with harder PAW data than usual, which can change the gradients at elements other than Bi by about a tenth.", "Spin–orbit coupling is left out, which can move the gradients at and beside Pb and Bi. In our tests it moved some heavy elements' by next to nothing, and Bi's in Bi₂Se₃ by over half.", "The remaining notes are on the crystal's structure and ground state.", "Without spin–orbit coupling, the gap in r²SCAN+rVV10 of a compound of Pb, Bi or Po can be far wider than the real one, as it is in PbTe and Bi₂Te₃.", "With spin–orbit coupling a gap in r²SCAN+rVV10 is usually too narrow, so it needn't be nearer the real one than the gap without."], "caution": "Some of these results are doubtful; see the notes after them.", "structure": {"cell": {"a": 5.963, "b": 6.268, "c": 9.165, "beta": 107.67}, "sites": [["Pb", "2a", 0.2451, 0, 0.445], ["Bi", "2a", 0.1808, 0.949, 0.8537], ["B", "2a", 0.3424, 0.4386, 0.8051], ["S", "2a", 0.0671, 0.4287, 0.8498], ["S", "2a", 0.1089, 0.431, 0.419], ["S", "2a", 0.4909, 0.1939, 0.7836], ["S", "2a", 0.4923, 0.684, 0.7935]], "relaxed_in": "r²SCAN+rVV10", "starting_structure": "a calculated one from the Materials Project"}, "values": {"sites": {"Pb": {"Vzz_1e21_V_per_m2": -14.9, "asymmetry": 0.48}, "Bi": {"Vzz_1e21_V_per_m2": -29.3, "asymmetry": 0.7, "Vzz_axis": "along c", "isotope": "209Bi", "quadrupole_coupling_size_MHz": 299, "highest_NQR_line_MHz": 47.7}, "B": {"Vzz_1e21_V_per_m2": 2.74, "asymmetry": 0.05, "isotope": "11B", "quadrupole_coupling_size_MHz": 2.69, "highest_NQR_line_MHz": 1.34}, "S1": {"Vzz_1e21_V_per_m2": -5.77, "asymmetry": 0.73, "isotope": "33S", "quadrupole_coupling_size_MHz": 9.69, "highest_NQR_line_MHz": 5.26}, "S2": {"Vzz_1e21_V_per_m2": 7.6, "asymmetry": 0.75, "isotope": "33S", "quadrupole_coupling_size_MHz": 12.7, "highest_NQR_line_MHz": 6.94}, "S3": {"Vzz_1e21_V_per_m2": 6.73, "asymmetry": 0.73, "isotope": "33S", "quadrupole_coupling_size_MHz": 11.3, "highest_NQR_line_MHz": 6.12}, "S4": {"Vzz_1e21_V_per_m2": 5.66, "asymmetry": 0.84, "isotope": "33S", "quadrupole_coupling_size_MHz": 9.51, "highest_NQR_line_MHz": 5.28}}}, "ground_state": {"method": "r²SCAN+rVV10", "program": "dft", "energy_above_hull_meV_per_atom": 8, "magnetic_order": "none"}, "notes_on_the_results": {"notes": ["By Löwdin's projections, Bi's p orbital along the axis of Vzz holds 0.80 electrons, and the two across it 0.69 each on average. These counts move charge from anions to cations, so they compare only between sites with like neighbours, and to about 0.03 electron. In our tests an imbalance of under 0.2 electron followed the gradient poorly.", "Where the asymmetry is near 1, Vzz's sign and axis say little."]}, "run_times": {"this_property": ["r²SCAN+rVV10 single point with electric field gradients (14 atoms, 120 k-points, 800 eV cutoff): 32 s on 16 vCPUs (Intel Xeon).", "r²SCAN+rVV10 single point (14 atoms, 120 k-points): 25 s on 16 vCPUs (Intel Xeon).", "Together these used 15 vCPU-minutes."]}}